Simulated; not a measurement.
{"formula": "HfMoSi", "space_group": "Pnma", "property": "electric field gradients and quadrupole couplings", "method": {"name": "r²SCAN", "program": "dft", "known_error": "In our tests on 74 crystals, 83 quadrupole couplings of various elements lay typically 10% from the measured ones, and within 25% four times in five, though small ones can be far off."}, "notes": ["The gradients are for atoms at rest. Vzz is the tensor's principal value of largest size. A coupling is the size of eQVzz/h, for the isotope's tabulated quadrupole moment Q (Stone, IAEA, INDC(NDS)-0833, 2021).", "Spin–orbit coupling is left out, which can move the gradients at and beside Hf. In our tests it moved some heavy elements' by next to nothing, and Bi's in Bi₂Se₃ by over half."], "caution": "Some of these results are doubtful; see the notes after them.", "values": {"sites": {"Hf": {"Vzz_1e21_V_per_m2": 7.29, "asymmetry": 0.26, "Vzz_axis": "at 50° to its shortest bond (to Si)", "isotope": "177Hf", "quadrupole_coupling_size_MHz": 594, "highest_NQR_line_MHz": 126}, "Mo": {"Vzz_1e21_V_per_m2": -6.38, "asymmetry": 0.97, "isotope": "95Mo", "quadrupole_coupling_size_MHz": 3.39, "highest_NQR_line_MHz": 0.902}, "Si": {"Vzz_1e21_V_per_m2": -1.72, "asymmetry": 0.1}}}, "structure": {"cell": {"a": 6.928, "b": 3.486, "c": 8.174}, "sites": [["Hf", "4c", 0.044, 0.25, 0.1674], ["Mo", "4c", 0.1338, 0.25, 0.5625], ["Si", "4c", 0.2565, 0.25, 0.8631]], "relaxed_in": "r²SCAN", "starting_structure": "a calculated one from the Materials Project"}, "ground_state": {"method": "r²SCAN", "program": "dft", "energy_above_hull_meV_per_atom": 0, "magnetic_order": "none"}, "notes_on_the_results": {"notes": ["At Mo and Si, a coarser mesh of k-points may change the gradient by up to a quarter, or by 0.04 × 10²¹ V/m² where it is small.", "Where the asymmetry is near 1, Vzz's sign and axis say little."]}, "run_times": {"this_property": ["r²SCAN single point with electric field gradients (12 atoms, 900 k-points): 16 s on 16 vCPUs (AMD EPYC).", "r²SCAN single point with electric field gradients (12 atoms, 432 k-points): 31 s on 4 vCPUs (AMD EPYC).", "Together these used 6.3 vCPU-minutes."]}}